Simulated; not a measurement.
{"formula": "C7H11N3O5", "space_group": "P2_1", "property": "effective masses", "method": {"name": "r²SCAN+rVV10 without spin–orbit coupling or phonons, as the bare bands' conductivity masses, averaged over each edge's carriers at 300 K", "program": "The DFT code and BoltzTraP2 26.3.1"}, "notes": ["A carrier's mass is the harmonic mean over directions.", "The distance to the next band is the least at one k-point, among the states within 0.1 eV of the edge.", "A density-of-states mass gives the effective density of states at 300 K, and can lie under the conductivity mass where a band isn't parabolic.", "Values are capped at 50 mₑ. A heavier mass is only rough, and the interpolation's noise can make it far too light.", "Coordinates of k are in the reciprocal axes of the conventional cell.", "The remaining notes are on the crystal's structure and ground state.", "In a crystal of molecules, the gap in r²SCAN+rVV10 was typically 35 to 45% narrower than by G₀W₀ in our tests."], "values": {"electron_mass_mₑ": 20, "electron_masses_by_direction_mₑ": {"along b": 8.8, "at 2° from the normal to the bc plane": 40, "at 2° from c": "over 50"}, "electron_density_of_states_mass_mₑ": 19, "effective_density_of_conduction_states_at_300_K_per_cm3": 2e+21, "conduction_bottom_at": "zone-boundary point k = (0.5, 0.5, −0.5)", "distance_to_the_next_conduction_band_eV": 0.0, "hole_mass_mₑ": 12, "hole_masses_by_direction_mₑ": {"along b": 5.4, "at 9° from a": 23, "at 9° from the normal to the ab plane": 45}, "hole_density_of_states_mass_mₑ": 8.2, "effective_density_of_valence_states_at_300_K_per_cm3": 5.9e+20, "valence_top_at": "zone-boundary point k = (0.5, 0, −0.5)", "distance_to_the_next_valence_band_eV": 0.01}, "structure": {"cell": {"a": 8.346, "b": 5.126, "c": 10.142, "beta": 96.47}, "sites": [["C", "2a", 0.0007, 0, 0.1679], ["C", "2a", 0.0806, 0.87, 0.2922], ["C", "2a", 0.1563, 0.6219, 0.8003], ["C", "2a", 0.1699, 0.2766, 0.6317], ["C", "2a", 0.2647, 0.4151, 0.7478], ["C", "2a", 0.3337, 0.66, 0.3774], ["C", "2a", 0.3595, 0.4051, 0.1982], ["H", "2a", 0.024, 0.3537, 0.9103], ["H", "2a", 0.0793, 0.1499, 0.134], ["H", "2a", 0.1081, 1.0134, 0.3722], ["H", "2a", 0.1291, 0.7674, 0.7218], ["H", "2a", 0.1461, 0.4158, 0.5496], ["H", "2a", 0.2377, 0.1116, 0.5986], ["H", "2a", 0.2287, 0.6601, 0.0707], ["H", "2a", 0.2716, 0.9191, 0.8907], ["H", "2a", 0.3689, 0.5104, 0.712], ["H", "2a", 0.3649, 0.3126, 0.9282], ["H", "2a", 0.4985, 0.3479, 0.3893], ["O", "2a", 0.0203, 0.1712, 0.6641], ["O", "2a", 0.2324, 0.747, 0.9153], ["O", "2a", 0.3197, 0.2277, 0.8464], ["O", "2a", 0.3471, 0.7499, 0.4904], ["O", "2a", 0.4105, 0.2443, 0.1246], ["N", "2a", 0.2326, 0.754, 0.2716], ["N", "2a", 0.2367, 0.5787, 0.1653], ["N", "2a", 0.411, 0.4492, 0.3313]], "relaxed_in": "r²SCAN+rVV10", "starting_structure": "a measured one from the Crystallography Open Database"}, "ground_state": {"method": "r²SCAN+rVV10", "program": "dft", "energy_above_hull_meV_per_atom": 220, "magnetic_order": "none"}, "notes_on_the_results": {"notes": ["Electrons, whose edge lies at the zone-boundary point k = (0.5, 0.5, −0.5): 8.78 mₑ along b, 39.7 at 2° from the normal to the bc plane and 73 at 2° from c, with a harmonic mean of 19.6. Their density-of-states mass, with all bands and valleys, is 18.6 mₑ. Two bands meet at the edge, to within 5 meV.", "The remaining notes are on the crystal's structure and ground state.", "Its volume ends 5% smaller than in the measured structure from which it began. The calculation leaves out thermal and zero-point expansion."], "on_the_method": {"known_error": "We have no test on crystals of molecules or on bands as narrow as its electrons' and holes', whose masses depend strongly on the functional, and whose real carriers often hop as small polarons."}}, "run_times": {"this_property": ["r²SCAN+rVV10 single point with band energies, 6 runs (52 atoms, 24 k-points): from 9 s (bands at 1 k-point) to 1.8 min (bands at 320 k-points) on 16 vCPUs (Intel Xeon), summing to 5.1 min.", "BoltzTraP2, band interpolation and Boltzmann transport (52 atoms, 6 bands, 238 irreducible k-points): 3 s on 4 vCPUs (Intel Xeon).", "Together these used 82 vCPU-minutes."]}}